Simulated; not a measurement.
{"formula": "Y2MgNiO6", "space_group": "R-3", "property": "band gap under pressure", "method": {"name": "r²SCAN+U (U = 2.4 eV on Ni), from cells of slightly less and more volume with the shape and atoms relaxed, at 0 K", "program": "dft", "known_error": "In our tests of r²SCAN on nine mostly stiff crystals without moments, the gap's dE/d ln V was on average 1.0 eV from the measured one and its dE/dP 7 meV per GPa, though a soft crystal's error per GPa can be many times that."}, "notes": ["The remaining notes are on the crystal's structure and ground state.", "In a compound of low-spin Fe, Co or Ni without moments, the gap in r²SCAN+U can be too wide as well as too narrow."], "values": {"gap_slope_with_pressure_meV_per_GPa": 13.9, "gap_slope_with_log_volume_eV": -2.26, "least_direct_gap_slope_with_log_volume_eV": -2.79, "hydrostatic_bulk_modulus_GPa": 162}, "structure": {"cell": {"a": 5.397, "c": 12.59}, "sites": [["Y", "6c", 0, 0, 0.2573], ["Mg", "3a", 0, 0, 0], ["Ni", "3b", 0, 0, 0.5], ["O", "18f", 0.0209, 0.4244, 0.2501]], "relaxed_in": "r²SCAN+U (U = 2.4 eV on Ni)", "starting_structure": "a calculated one from the Alexandria database"}, "ground_state": {"method": "r²SCAN+U", "program": "dft", "energy_above_hull_meV_per_atom": 53, "band_gap_eV": 1.88, "magnetic_order": "none"}, "notes_on_the_results": {"notes": ["With 2% less and more volume (steps of 0.02 in ln V), and the shape and atoms relaxed, the pressure changes by +3.45 and −3.05 GPa, which is a bulk modulus of 162 GPa. Each 1% of volume changes a by 0.31% and c by 0.39%.", "The r²SCAN+U gap changes by +47 meV when squeezed and by −44 meV when stretched, so dE/d ln V is −2.26 eV and dE/dP is 13.9 meV per GPa.", "The least direct gap changes by +56 meV when squeezed and by −55 meV when stretched, so its dE/d ln V is −2.79 eV and its dE/dP is 17.2 meV per GPa."]}, "run_times": {"this_property": ["r²SCAN+U relaxation in a fixed cell, 5 runs (10 atoms, 7×7×7 k-mesh): from 8 s (1 step) to 13 s (4 steps) on 16 vCPUs (Intel Xeon), summing to 50 s.", "r²SCAN+U single point with band energies, 3 runs (10 atoms, 7×7×7 k-mesh): from 19 s to 21 s (both of those: bands at 48 k-points) on 4 vCPUs (Intel Xeon), summing to 60 s.", "Together these used 17 vCPU-minutes."]}}